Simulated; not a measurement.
{"formula": "DyZnGa", "space_group": "P6_3/mmc", "property": "relaxed structure and formation energy", "method": {"name": "r²SCAN", "program": "our DFT code", "known_error": "On compounds of trivalent lanthanides with 4f in the core in our tests, it missed measured volumes by 1.5% and five formation enthalpies by 0.1 eV per atom on average. Its competing phases and elements may have used one too. Put on one zero, their energies agreed within 0.13 meV per atom in nine of ten, but about one magnetic run in fifty ended in another state."}, "notes": ["A learned potential took the relaxation's first steps, and DFT finished it. No distortion of lower symmetry was looked for, except any that an order of spins or orbitals brings, so the crystal may be unstable against one.", "The hull is built from a list of measured and predicted phases of these elements, in the same method. Most of those were relaxed by a learned potential and then loosely by DFT, which in a few left the potential's cell as it was.", "The states at the Fermi level are averaged over about 0.1 eV.", "A real form can lie above another if it is made at high pressure or temperature. DFT can also misrank two forms, as r²SCAN puts rutile above anatase, and hcp Co above bcc.", "Dy is calculated as trivalent, with its 4f electrons held in the core, so their moment and levels are left out. Its PAW file is pslibrary's, regenerated with an added f projector that was set by agreement with VASP.", "Holding 4f in the core leaves false steps in formation energy from one lanthanide to the next. The energy above the hull mostly cancels these steps. A frozen 4f shell overstates the lanthanides' contraction. In our r²SCAN tests against measured cells, insulators' volumes were typically 2% too large with Pr or Nd and 1 to 2% too small with Dy to Tm, against 0.5% too large with Y, La or Lu."], "structure": {"cell": {"a": 4.341, "c": 7.301}, "sites": [["Dy", "2a", 0, 0, 0], ["Zn", "2c", "1/3", "2/3", 0.25], ["Ga", "2d", "1/3", "2/3", 0.75]], "relaxed_in": "r²SCAN", "before_relaxation": {"source": "a calculated one from the Materials Project", "space_group": "P6_3/mmc", "cell": {"a": 4.354, "c": 7.245}, "sites": [["Dy", "2a", 0, 0, 0], ["Zn", "2c", "1/3", "2/3", 0.25], ["Ga", "2d", "1/3", "2/3", 0.75]]}}, "values": {"formation_energy_eV_per_atom": -0.654, "energy_above_hull_meV_per_atom": 29, "band_gap_eV": 0.0, "states_at_fermi_level_per_eV_per_atom": 0.38, "unenhanced_sommerfeld_coefficient_mJ_per_K2_per_mol_of_atoms": 0.91, "density_g_per_cm3": 8.29, "volume_Å3_per_atom": 19.86, "magnetic_order_without_4f_moments": "none", "dimensions_of_bonding": 3, "is_polar": false, "nearest_neighbours_Å": {"Zn–Ga": 2.51, "Dy–Zn": 3.1}, "neighbours": {"Dy": "6 Zn at 3.10 Å, 6 Ga at 3.10 Å and 2 Dy at 3.65 Å", "Zn": "3 Ga at 2.51 Å and 6 Dy at 3.10 Å", "Ga": "3 Zn at 2.51 Å and 6 Dy at 3.10 Å"}, "lowest_mixture_of_other_formulas": [{"formula": "Dy3Zn4Ga4", "space_group": "Immm", "share_of_atoms": 0.611, "formation_energy_eV_per_atom": -0.618, "structure_is_from": "Alexandria"}, {"formula": "DyGa", "space_group": "Cmcm", "share_of_atoms": 0.222, "formation_energy_eV_per_atom": -0.751, "structure_is_from": "the Materials Project"}, {"formula": "DyZn2", "space_group": "Imma", "share_of_atoms": 0.167, "formation_energy_eV_per_atom": -0.455, "structure_is_from": "the Materials Project"}], "energy_above_that_mixture_meV_per_atom": -34}, "notes_on_the_results": {"notes": ["The formation energy is relative to hcp Dy (taken without spin, though weak 5d moments would lower it by about 20 meV per atom), hcp Zn and α-Ga.", "The crystal lies 29 meV per atom above another structure of this formula, one built by analogy with a form of ErZnGa, in space group P6_3mc. That structure has a formation energy of −0.684 eV per atom and 19.7 Å³ per atom, and is listed with 6 atoms in its primitive cell. On its own mesh of k-points, that structure's gap is zero in r²SCAN.", "The relaxed crystal is itself among the listed phases, one from the Materials Project, and the Materials Project or the COD lists a sample in its space group.", "No lower state came from starting with parallel or opposed spins."]}, "run_times": {"relaxation_and_ground_state": ["Our DFT code, r²SCAN single point, 12 runs: from 7 s (6 atoms, 320 k-points, light settings) to 27 s (12 atoms, 160 k-points, spin-polarised, light settings) on 4 vCPUs (AMD EPYC), summing to 2.6 min.", "Our DFT code, r²SCAN single point (12 atoms, 256 k-points, spin-polarised, light settings): 14 s on 16 vCPUs (AMD EPYC).", "Our DFT code, r²SCAN relaxation (6 atoms, 486 k-points, 5 steps): 20 s on 4 vCPUs (Intel Xeon).", "Our DFT code, r²SCAN relaxation (6 atoms, 1,008 k-points, 5 steps): 7 s on 16 vCPUs (AMD EPYC).", "Our DFT code, r²SCAN single point with band energies (6 atoms, 486 k-points, bands at 155 k-points): 14 s on 4 vCPUs (AMD EPYC).", "Together these used 18 vCPU-minutes."]}}